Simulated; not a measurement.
{"formula": "ScHf2ZrP4", "space_group": "P2/m", "property": "relaxed structure and formation energy", "method": {"name": "r²SCAN", "program": "dft", "known_error": "On compounds other than oxides and halides in our tests, it missed measured formation enthalpies by 0.06 eV per atom and volumes by 1.6% on average. Its competing phases and elements may have used any of our builds. Put on one zero, their energies agreed within 0.13 meV per atom in nine of ten, but about one magnetic run in fifty ended in another state."}, "notes": ["A learned potential took the relaxation's first steps, and DFT finished it. No distortion of lower symmetry was looked for, except any that an order of spins or orbitals brings, so the crystal may be unstable against one.", "The values with spin–orbit coupling rest on a further run, with no atom moved. All the others leave it out.", "The hull is built from a list of measured and predicted phases of these elements, in the same method. Most of those were relaxed by a learned potential and then loosely by DFT, which in a few left the potential's cell as it was.", "In our tests the cohesive energies of 22 transition metals missed by 0.4 eV per atom on average, and a compound carries its elements' errors in proportion.", "The states at the Fermi level are averaged over about 0.1 eV.", "A label such as Hf1 counts that element's sites, in the structure's order.", "Our list of phases has no other structure of this formula, so none was compared."], "structure": {"cell": {"a": 6.443, "b": 3.716, "c": 6.444, "beta": 109.38}, "sites": [["Sc", "1a", 0, 0, 0], ["Hf", "1e", 0.5, 0.5, 0], ["Hf", "1g", 0.5, 0, 0.5], ["Zr", "1f", 0, 0.5, 0.5], ["P", "2m", 0.2536, 0, 0.7523], ["P", "2n", 0.253, 0.5, 0.2499]], "relaxed_in": "r²SCAN", "before_relaxation": {"source": "a calculated one from the Alexandria database", "space_group": "P2/m", "cell": {"a": 6.453, "b": 3.719, "c": 6.454, "beta": 109.45}, "sites": [["Sc", "1a", 0, 0, 0], ["Hf", "1e", 0.5, 0.5, 0], ["Hf", "1g", 0.5, 0, 0.5], ["Zr", "1f", 0, 0.5, 0.5], ["P", "2m", 0.2535, 0, 0.7527], ["P", "2n", 0.2524, 0.5, 0.2492]]}}, "values": {"formation_energy_eV_per_atom": -1.511, "energy_above_hull_meV_per_atom": 31, "cohesive_energy_eV_per_atom": 6.01, "band_gap_eV": 0.0, "states_at_fermi_level_per_eV_per_atom": 0.38, "unenhanced_sommerfeld_coefficient_mJ_per_K2_per_mol_of_atoms": 0.89, "density_g_per_cm3": 7.04, "volume_Å3_per_atom": 18.19, "magnetic_order": "none", "formation_energy_with_spin_orbit_eV_per_atom": -1.508, "band_gap_with_spin_orbit_eV": 0.0, "states_at_fermi_level_with_spin_orbit_per_eV_per_atom": 0.38, "dimensions_of_bonding": 3, "is_polar": false, "nearest_neighbours_Å": {"Hf–P": 2.61, "Sc–P": 2.64, "Zr–P": 2.65}, "neighbours": {"Sc": "6 P at 2.64 Å, 2 Sc at 3.72 Å, 6 Hf at 3.72 Å and 4 Zr at 3.72 Å [ScP₆ octahedron]", "Hf1": "6 P at 2.61 Å, 6 Hf at 3.72 Å, 4 Sc at 3.72 Å and 2 Zr at 3.72 Å [HfP₆ octahedron]", "Hf2": "6 P at 2.62 Å, 6 Hf at 3.72 Å, 4 Zr at 3.72 Å and 2 Sc at 3.72 Å [HfP₆ octahedron]", "Zr": "6 P at 2.65 Å, 2 Zr at 3.72 Å, 6 Hf at 3.72 Å and 4 Sc at 3.72 Å [ZrP₆ octahedron]", "P1": "3 Hf (2 at 2.61 and 1 at 2.62 Å), 1 Sc at 2.64 Å and 2 Zr at 2.65 Å", "P2": "3 Hf (1 at 2.61 and 2 at 2.62 Å), 2 Sc at 2.64 Å and 1 Zr at 2.65 Å"}, "lowest_mixture_of_other_formulas": [{"formula": "HfZrP2", "space_group": "P6_3mc", "share_of_atoms": 0.5, "formation_energy_eV_per_atom": -1.501, "structure_is_from": "OQMD"}, {"formula": "Sc2HfP3", "space_group": "C2/m", "share_of_atoms": 0.375, "formation_energy_eV_per_atom": -1.633, "structure_is_from": "Alexandria"}, {"formula": "HfP", "space_group": "P6_3/mmc", "share_of_atoms": 0.125, "formation_energy_eV_per_atom": -1.437, "structure_is_from": "the Materials Project"}], "energy_above_that_mixture_meV_per_atom": 31}, "notes_on_the_results": {"notes": ["Through its 6 P, Sc shares edges with 2 Sc, 6 Hf and 4 Zr, and corners with 6 Hf. Through its 6 P, Hf1 shares edges with 4 Sc, 6 Hf and 2 Zr, and corners with 6 Zr. Through its 6 P, Hf2 shares edges with 2 Sc, 6 Hf and 4 Zr, and corners with 6 Sc. Through its 6 P, Zr shares edges with 4 Sc, 6 Hf and 2 Zr, and corners with 6 Hf.", "The formation energy is relative to hcp Sc (ferromagnetic in r²SCAN, unlike the real metal; the moments lower that metal by about 40 meV per Sc atom), hcp Hf, ω-Zr (lower in r²SCAN than its usual form) and black P (measured enthalpies usually start from red P or else from white P, which lies higher).", "No lower state came from starting with parallel or opposed spins."]}, "run_times": {"relaxation_and_ground_state": ["The learned potential PET-MAD, first guess at the structure, which DFT may not use (8 atoms): 10 s on 4 vCPUs (AMD EPYC).", "r²SCAN single point, 8 runs (8 atoms): from 10 s (240 k-points, light settings) to 21 s (240 k-points, spin-polarised, light settings) on 4 vCPUs (AMD EPYC), summing to 2.0 min.", "r²SCAN single point, 5 runs: from 10 s (8 atoms, 616 k-points) to 17 s (16 atoms, 120 k-points, spin-polarised, light settings) on 16 vCPUs (AMD EPYC), summing to 66 s.", "r²SCAN relaxation (8 atoms, 250 k-points, 4 steps): 13 s on 16 vCPUs (AMD EPYC).", "r²SCAN single point with band energies (8 atoms, 324 k-points, bands at 420 k-points): 11 s on 16 vCPUs (AMD EPYC).", "r²SCAN single point with density of states (8 atoms, 128 k-points, 1,024-point k-mesh for the density of states): 9 s on 16 vCPUs (AMD EPYC).", "r²SCAN+SOC single point with density of states (8 atoms, 128 k-points, 1,024-point k-mesh for the density of states): 27 s on 16 vCPUs (AMD EPYC).", "Together these used 42 vCPU-minutes."]}}